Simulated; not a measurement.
{"formula": "SrLaAl", "space_group": "P6_3/mmc", "property": "optical response and colour of a metal", "method": {"name": "r²SCAN", "program": "dft", "known_error": "In our tests on 21 metals, its reflectance near 633 nm missed the measured one by 4 percentage points in the median, but by 19 to 28 in copper, TiN and AuAl₂, and in an earlier test by 38 in VN."}, "notes": ["The spectrum is that of independent particles, without local fields or spin–orbit coupling. The free electrons' damping isn't calculated, but taken as 0.1 eV. The transitions between bands are smeared by 0.1 eV, and their lifetimes, which would smooth peaks and dips, are left out.", "A reflectance is a flat surface's at normal incidence, and the colour is that of its mirror reflection in daylight. They and ε are means over polarisations. The film is free-standing and has that mean ε, and the sunlight is AM1.5G. The sphere is far smaller than the wavelength, and a value for a range is a mean over photon energy. The dip is the lowest clear local minimum from 390 to 750 nm, and its place is only rough.", "r²SCAN misplaces the f levels of La, so the transitions from or to them are unreliable."], "caution": "Some of these results are doubtful; see the notes after them.", "values": {"unscreened_plasma_energy_of_free_electrons_eV": null, "polarisation_of_plasmon_and_onset": "none, as they are those of the mean ε", "lowest_plasmon_eV": null, "interband_onset_eV": null, "reflectance_percent": {"450 nm": 51, "550 nm": 55, "633 nm": 58, "650 nm": 58}, "permittivity_at_633_nm": {"ε1": -4.6, "ε2": 19}, "dip_in_reflectance": {"wavelength_nm": 420, "reflectance_percent": 46}, "interband_ε2": {"0.5 eV": 37, "0.75 eV": 30, "1 eV": 30, "1.25 eV": 39, "1.5 eV": 27, "2 eV": 18, "3 eV": 9.3, "5 eV": 7.3}, "plasmonic_quality_−ε1/ε2_at_633_nm": 0.24, "colour_CIELAB": {"L*": 79, "a*": 1, "b*": 4, "C*": 5}, "sunlight_absorbed_by_an_opaque_piece_percent": 44, "daylight_through_a_10_nm_film_percent": 29, "width_of_hyperbolic_range_eV": 0.0, "absorption_of_a_small_sphere_in_water_um2_per_um3": {"400 to 700 nm": 22, "700 to 1350 nm": 4.6}, "mean_interband_ε2_from_800_to_2500_nm": 33}, "structure": {"cell": {"a": 5.583, "c": 7.282}, "sites": [["Sr", "2a", 0, 0, 0], ["La", "2c", "1/3", "2/3", 0.25], ["Al", "2d", "1/3", "2/3", 0.75]], "relaxed_in": "r²SCAN", "starting_structure": "a calculated one from the Alexandria database"}, "ground_state": {"method": "r²SCAN", "program": "dft", "energy_above_hull_meV_per_atom": 72, "magnetic_order": "none"}, "notes_on_the_results": {"notes": ["In this method it is a semimetal, whose few free carriers depend on how the Fermi level is smeared. Their plasma energy comes out about 1.3 eV (1.2 across c and 1.4 along c), which is too rough to count as a value, and the plasmon gets none either.", "Up to 8 eV, the mean ε₂ of the transitions between bands has local peaks of 39 at 1.2 eV, 7.3 at 5.0 eV and 5.2 at 6.0 eV. It is already over 1 at 0.3 eV, the lowest energy that is looked at, so no onset is given.", "At 633 nm, depending on the polarisation, it reflects 60% across c and 53% along c, a contrast of 7 points.", "Between 0.5 and 5 eV, a small sphere of it in water absorbs with its most prominent peak at 4.17 eV, where its cross-section for each volume is 100 μm² per μm³ and ε is −2.3 + 3.3i for the polarisation that absorbs most. The sphere's plasmon needs ε₁ near −3.5 and a small ε₂.", "From 1.33 eV to 1.86 eV, ε₁ is negative for one polarisation and positive for another, and that is the widest of several such stretches. But to count as hyperbolic it has to be larger in size than ε₂ in both, and no such range is 0.05 eV wide. Within that stretch it comes nearest at 1.46 eV, where ε is −6.7 + 32i across c and 5.1 + 24i along c."]}, "run_times": {"this_property": ["r²SCAN single point with independent-particle optics (6 atoms, 384 k-points, 113 bands, k·p interpolation between the k-points): 95 s on 4 vCPUs (Intel Xeon)."]}}